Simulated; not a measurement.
{"formula": "KSr2NpO5", "space_group": "Immm", "property": "refractive index and optical absorption", "method": {"name": "r²SCAN by independent particles, moved to HSE06's gap, without excitons, local fields, phonons or spin–orbit coupling", "program": "dft", "known_error": "We have no test on magnets, and in our tests on 54 other crystals with direct gaps over 1.2 eV, it missed the refractive index measured below the gap by 3% on average."}, "notes": ["Spin–orbit coupling, which is left out, splits a partly filled f shell, and may change the gap and this spectrum markedly.", "The onsets share the error of HSE06's gap. We have no test on such magnets, and in our tests on four magnetic dioxides of actinides HSE06 missed the measured gap by 0.3 eV on average.", "The remaining notes are on the crystal's structure and ground state.", "A partly filled 5f shell has several states in r²SCAN, and a calculation can end in one that is up to 0.1 eV per atom above the lowest, with another gap and another ranking of the magnetic orders.", "The ground state's moments on neptunium are the spins alone, without the orbital moments that spin–orbit coupling brings. The real moments on neptunium, and their order, may be quite different, or they may vanish.", "r²SCAN puts the filled 5f levels of neptunium too high and the empty ones too low, so the real gap may be much wider than r²SCAN's, as it was by 1.5 to 2 eV in our tests of three dioxides.", "With spin–orbit coupling a gap in r²SCAN is usually too narrow, so it needn't be nearer the real one than the gap without.", "r²SCAN can choose the wrong magnetic order, or give one to a crystal that really has none."], "caution": "Some of these results are doubtful; see the notes after them.", "values": {"refractive_index_at_long_wavelengths": 1.82, "electronic_permittivity": 3.32, "refractive_index_at_589_nm": 1.85, "refractive_index_at_589_nm_by_polarisation": {"along a": 1.83, "along b": 1.83, "along c": 1.91}, "birefringence_at_long_wavelengths": 0.076, "birefringence_at_589_nm": 0.08, "abbe_number": 37, "onset_of_direct_absorption_at_1_per_μm_eV": 3.92, "onset_above_band_gap_eV": 0.67, "onset_of_direct_absorption_at_10_per_μm_eV": 5.13, "direct_absorption_at_589_nm_per_μm": 0, "efficiency_of_an_ideal_solar_cell_0.5_μm_thick_by_direct_absorption_percent": 0.5}, "structure": {"cell": {"a": 4.342, "b": 6.249, "c": 11.764}, "sites": [["K", "2a", 0, 0, 0], ["Sr", "4j", 0.5, 0, 0.2791], ["Np", "2c", 0.5, 0.5, 0], ["O", "2d", 0.5, 0, 0.5], ["O", "8l", 0, 0.2225, 0.3638]], "relaxed_in": "r²SCAN", "starting_structure": "a calculated one from the Alexandria database"}, "ground_state": {"method": "r²SCAN", "program": "dft", "energy_above_hull_meV_per_atom": 50, "magnetic_order": "antiferromagnetic"}, "notes_on_the_results": {"notes": ["Every transition is moved up by 2.08 eV, which makes the least direct gap 3.28 eV, as in HSE06. The band gap in HSE06 is 3.25 eV, and without phonons nothing is absorbed between the two.", "The transition across r²SCAN's least direct gap is forbidden or nearly so: its Kane energy 2|p|²/m is under 0.01 eV. No transition at that point up to 3.0 eV higher has a mean Kane energy of 1 eV.", "Direct absorption that is under 1 per μm, but can still matter in a thick piece, begins at the least direct gap of 3.28 eV.", "Some polarisation reaches 1 per μm at 3.29 eV, but from 3.37 to 3.85 eV none does, and only at 4.73 eV do they all. By axis, it is first reached at 4.70 eV along a, 3.89 eV along b and 3.30 eV along c. In between, the strongest absorption falls back to 0.01 per μm, at 3.55 eV.", "Up to 10 eV, the mean ε₂, smoothed by 0.1 eV, has peaks of 1.7 at 6.4 eV, 4.5 at 7.7 eV, 4.3 at 8.3 eV and 3.4 at 9.1 eV.", "The shift exceeds the gap that it corrects, so the strength of the absorption near the edge is uncertain. Where that absorption is strong, the index is uncertain too, even at long wavelengths. In a magnet one shift for all transitions is crude, and those within an ion's own shell, which colour many such crystals, are missing. With Np, spin–orbit coupling could lower the edge by anything from almost nothing to about 1.2 eV, and no value from this spectrum is corrected for that. If p, d or f levels of Np form a band edge, spin–orbit coupling mixes them, which can brighten a weak or forbidden transition, though not one that parity forbids, and can shrink the spread between polarisations. r²SCAN misplaces the f levels of Np, so the transitions from or to them are unreliable.", "The order of its spins splits polarisations that the given structure makes alike, so the spread of the onsets is unsure, and the birefringence may owe something to that order.", "A weaker band lies below the main absorption, and the onset at 1 per μm may be either's."]}, "run_times": {"this_property": ["HSE06 single point with band energies, 2 runs (18 atoms, 30 k-points, bands at 7 k-points, spin-polarised): 3.2 to 6.5 min each on 16 vCPUs (AMD EPYC).", "PBEsol+U single point, 2 runs (18 atoms, 12 k-points, spin-polarised): 15 to 25 s each on 4 vCPUs (Intel Xeon).", "PBEsol+U search for the lowest filling of the orbitals (18 atoms, 12 k-points, spin-polarised, light settings): 2.6 min on 4 vCPUs (Intel Xeon).", "r²SCAN single point with independent-particle optics, 2 runs (18 atoms, 144 k-points, spin-polarised): 33 s (1 k-point for the optics, 69 empty bands) and 12 min (108 empty bands, k·p interpolation between the k-points) on 16 vCPUs.", "Together these used 6.1 vCPU-hours."]}}